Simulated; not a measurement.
{"material": "Sc₃RuC₄ on GaP(001)", "family": "metallic compounds on III–V and II–VI semiconductors", "design": {"semiconductor": "GaP", "face": "(001)", "contact": "Sc3RuC4"}, "name": "Sc₃RuC₄ on GaP(001)", "semiconductor": "GaP", "semiconductor_face": "(001)", "contact": "Sc3RuC4", "contact_structure": "relaxed from COD 4302610", "contact_space_group": "Immm", "spin": "none, so any magnetic order is left out", "terminating_element": null, "segregated_element": null, "method": "Periodic cells of alternating semiconductor and contact, each with two interfaces and its own orientation of the contact, which takes the strain. The learned potential PET-MAD chose each cell's endings and arrangement. Our DFT code then relaxed all but the semiconductor's middle in r²SCAN (PAW, 480 eV). A barrier joins r²SCAN's Fermi level to the bulk's HSE06 band edges through the electrostatic potential in that middle, with spin–orbit coupling in the valence edge. It and the interface energy are means of the cell's two interfaces. The interface energy is against the bulk semiconductor and the strained contact, whose strain energy is the learned potential's, at the chemical potentials given, which are in the middle of any range that is left free, and against the pure element for any added atoms. That with no reservoir has each cell at the potentials that favour it least, of those that the two crystals allow. A relaxation has settled once its forces are under 0.12 eV/Å and the next step promises under 0.03 eV, or once they are under 0.35 eV/Å and two steps have gained under 0.03 eV.", "check_against_measurements": {"summary": "This method failed its comparison with measurements on such contacts. Against 47 published barriers of cleanly laid contacts on III–V crystals, nearly all pure metals and two on an antimony-covered face, it was 0.30 eV off (root mean square), and 0.19 eV too low on average. The difference between two contacts on one crystal was 0.22 eV off, which is worse than the 0.17 eV of predicting none, though the difference between two semiconductors under one metal did beat that. These compounds, the ordered alloys and interface energies are unchecked. So these values are this method's, and aren't known to be a real contact's.", "properties": {}}, "notes": ["every interface is clean and at 0 K; the search lets the outer 3 to 4 Å of each crystal mix, which for a reactive metal can take up most or all of the contact, as that may be only 11 Å thick", "the search is short and can miss the lowest arrangement, and the barriers have no image lowering or band bending", "the k-mesh is shifted to leave out the zone's centre, so states at a band's very edge aren't sampled; a negative barrier means that the Fermi level lies in the band, and its size is rough", "VASP supplied the band edges' small steps from the k-mesh to the true extrema, and the spin–orbit shift"], "caution": "Some of these results are doubtful; see the notes after them.", "electron_barrier_eV": 0.85, "hole_barrier_eV": 1.38, "hse06_band_gap_eV": 2.23, "interface_energy_J_per_m2": -0.25, "interface_energy_with_no_reservoir_J_per_m2": 1.53, "values_are": "means over the cells", "cells_without_a_result": 0, "barrier_standard_error_eV": 0.13, "barrier_standard_error_is": "from these cells' scatter", "chemical_potentials_against_the_elements_eV": {"Ga": -0.53, "P": -0.53, "Sc": -0.59, "Ru": -1.76, "C": -0.44}, "cells": [{"contact_face": "(001)", "contact_strains_percent": [4.1, -4.1], "area_angstrom2": 89.1, "formula": "C48Ga48P54Ru12Sc52", "electron_barrier_eV": 0.6, "hole_barrier_eV": 1.64, "interface_energy_J_per_m2": -0.24, "rough_electron_barriers_at_the_semiconductors_upper_and_lower_faces_from_the_field_in_its_middle_eV": [0.53, 0.66], "depth_of_the_deepest_atom_whose_bonding_differs_from_the_bulks_angstrom": 4.1, "k_mesh": [4, 2, 1], "largest_force_eV_per_angstrom": 0.037, "relaxation_settled": true, "thickest_mixed_layer_angstrom": 2.0, "contact_atoms": 112, "contact_atoms_over_3.6_angstrom_from_the_semiconductors": 75, "structure_from_the_learned_potential": {"lattice_angstrom": [[7.707, 0.0, 0.0], [0.0, 11.561, 0.0], [3.228, 2.914, 38.887]], "species": ["C", "C", "C", "C", "C", "C", "C", "C", "C", "C", "C", "C", "Sc", "Sc", "Sc", "Sc", "Sc", "Sc", "Sc", "Sc", "Sc", "Sc", "Sc", "Sc", "P", "P", "P", "P", "P", "P", "Sc", "Ga", "Sc", "Ga", "Ga", "Ga", "Ga", "Ga", "P", "P", "P", "P", "P", "P", "Ga", "Ga", "Ga", "Ga", "Ga", "Ga", "P", "P", "P", "P", "P", "P", "Ga", "Ga", "Ga", "Ga", "Ga", "Ga", "P", "P", "P", "P", "P", "P", "Ga", "Ga", "Ga", "Ga", "Ga", "Ga", "P", "P", "P", "P", "P", "P", "Ga", "Ga", "Ga", "Ga", "Ga", "Ga", "P", "P", "P", "P", "P", "P", "Ga", "Ga", "Ga", "Ga", "Ga", "Ga", "P", "P", "P", "P", "P", "P", "Ga", "Ga", "Ga", "Ga", "Ga", "Ga", "P", "P", "P", "P", "P", "P", "Ga", "Ga", "Ga", "Ga", "Ga", "Sc", "Sc", "Ga", "Sc", "P", "P", "P", "P", "P", "P", "Sc", "Sc", "Sc", "Sc", "Sc", "Sc", "Sc", "Sc", "Sc", "Sc", "Sc", "C", "C", "C", "C", "C", "C", "C", "C", "C", "C", "C", "C", "Ru", "Ru", "Ru", "Ru", "Ru", "Ru", "Sc", "Sc", "Sc", "Sc", "Sc", "Sc", "C", "C", "C", "C", "C", "C", "C", "C", "C", "C", "C", "C", "Sc", "Sc", "Sc", "Sc", "Sc", "Sc", "Sc", "Sc", "Sc", "Sc", "Sc", "Sc", "C", "C", "C", "C", "C", "C", "C", "C", "C", "C", "C", "C", "Ru", "Ru", "Ru", "Ru", "Ru", "Ru", "Sc", "Sc", "Sc", "Sc", "Sc", "Sc"], "cartesian_positions_angstrom": [[0.949, 6.046, -14.088], [0.187, 4.846, -14.014], [5.989, 7.995, -14.035], [5.286, 6.769, -14.028], [2.679, 8.698, -13.998], [6.084, 2.177, -13.884], [3.521, 4.11, -13.936], [0.108, 10.624, -13.948], [0.958, 0.197, -13.892], [5.233, 1.015, -13.85], [3.424, 9.898, -13.918], [2.743, 2.922, -13.868], [0.477, 8.305, -13.582], [3.107, 6.413, -13.499], [5.73, 4.524, -13.466], [5.6, 10.239, -13.445], [0.579, 2.592, -13.274], [3.049, 0.657, -13.038], [0.598, 5.689, -11.834], [5.871, 1.608, -11.652], [5.633, 7.388, -11.764], [2.923, 8.995, -11.709], [3.212, 3.83, -11.668], [0.386, 10.754, -11.638], [0.367, 8.135, -11.109], [5.916, 4.687, -10.974], [5.336, 10.106, -10.911], [3.153, 6.411, -10.924], [0.781, 1.587, -10.855], [3.788, 1.791, -10.195], [7.723, 3.623, -9.507], [1.411, 9.523, -9.144], [3.774, 11.06, -9.162], [1.604, 5.903, -9.037], [6.606, 9.715, -8.879], [5.809, 1.907, -8.827], [6.431, 5.882, -8.848], [1.958, 1.809, -8.72], [5.815, 7.791, -7.649], [1.918, 3.888, -7.554], [1.877, 7.721, -7.579], [5.796, 3.921, -7.482], [5.76, 11.545, -7.445], [1.914, 11.461, -7.399], [3.84, 0.003, -6.031], [3.853, 3.862, -6.13], [3.847, 7.712, -6.216], [-0.023, -0.002, -6.054], [-0.0, 3.854, -6.089], [-0.009, 7.7, -6.155], [3.854, 1.927, -4.769], [3.854, 5.781, -4.769], [3.854, 9.634, -4.769], [0.0, 1.927, -4.769], [0.0, 5.781, -4.769], [0.0, 9.634, -4.769], [5.781, 9.634, -3.406], [5.781, 1.927, -3.406], [5.781, 5.781, -3.406], [1.927, 9.634, -3.406], [1.927, 1.927, -3.406], [1.927, 5.781, -3.406], [5.781, 0.0, -2.044], [5.781, 3.854, -2.044], [5.781, 7.708, -2.044], [1.927, 0.0, -2.044], [1.927, 3.854, -2.044], [1.927, 7.708, -2.044], [0.0, 7.708, -0.681], [0.0, 0.0, -0.681], [0.0, 3.854, -0.681], [3.854, 7.708, -0.681], [3.854, 0.0, -0.681], [3.854, 3.854, -0.681], [0.0, 9.634, 0.681], [0.0, 1.927, 0.681], [0.0, 5.781, 0.681], [3.854, 9.634, 0.681], [3.854, 1.927, 0.681], [3.854, 5.781, 0.681], [1.927, 5.781, 2.044], [1.927, 9.634, 2.044], [1.927, 1.927, 2.044], [5.781, 5.781, 2.044], [5.781, 9.634, 2.044], [5.781, 1.927, 2.044], [1.927, 7.708, 3.406], [1.927, 0.0, 3.406], [1.927, 3.854, 3.406], [5.781, 7.708, 3.406], [5.781, 0.0, 3.406], [5.781, 3.854, 3.406], [3.854, 3.854, 4.769], [3.854, 7.708, 4.769], [3.854, 0.0, 4.769], [7.708, 3.854, 4.769], [7.708, 7.708, 4.769], [7.708, 0.0, 4.769], [3.857, 5.778, 6.111], [3.877, 9.652, 6.144], [3.82, 1.905, 6.152], [7.719, 5.784, 6.123], [7.696, 9.644, 6.182], [7.705, 1.915, 6.162], [5.787, 5.877, 7.427], [5.75, 1.914, 7.459], [1.94, 5.75, 7.45], [1.956, 9.63, 7.472], [1.918, 1.944, 7.538], [5.763, 9.638, 7.552], [5.74, 3.924, 8.746], [2.004, 7.654, 8.839], [5.776, 7.71, 8.915], [1.856, 3.883, 8.927], [5.704, 11.571, 9.015], [1.974, -0.013, 8.975], [3.895, 4.472, 10.134], [7.687, 7.21, 10.201], [3.98, 6.957, 10.256], [0.001, 11.36, 10.359], [7.561, 4.708, 10.479], [5.99, 2.153, 10.553], [2.316, 9.462, 10.641], [3.805, 0.26, 10.731], [1.891, 2.712, 11.227], [0.041, 9.332, 11.645], [4.321, 3.035, 12.282], [3.391, 8.005, 12.334], [0.058, 1.193, 12.325], [1.434, 4.812, 12.497], [6.217, 6.394, 12.502], [3.834, 5.523, 13.167], [6.7, 3.723, 13.158], [5.747, 9.047, 13.132], [0.949, 7.226, 13.171], [2.506, 0.672, 13.664], [6.362, 0.69, 14.673], [1.012, 10.112, 14.672], [3.876, 2.735, 14.872], [3.59, 8.3, 14.904], [1.272, 4.478, 14.968], [6.281, 6.396, 14.986], [6.582, 9.92, 15.289], [3.237, 10.731, 15.283], [4.096, 0.321, 15.307], [6.059, 2.887, 15.408], [5.801, 8.72, 15.383], [1.7, 2.062, 15.388], [1.454, 7.971, 15.418], [6.777, 4.121, 15.46], [3.412, 4.874, 15.499], [0.76, 6.728, 15.478], [0.881, 0.904, 15.412], [4.094, 6.11, 15.504], [7.583, 11.233, 17.003], [7.627, 5.431, 17.155], [5.091, 1.59, 17.047], [2.396, 9.331, 17.051], [4.98, 7.415, 17.126], [2.512, 3.511, 17.135], [4.976, 10.318, 16.951], [5.07, 4.483, 17.124], [2.488, 0.624, 17.07], [7.543, 8.373, 17.047], [2.441, 6.425, 17.13], [7.661, 2.52, 17.041], [6.682, 9.929, 18.623], [6.755, 4.087, 18.705], [4.164, 0.259, 18.648], [1.548, 8.004, 18.667], [4.157, 6.04, 18.706], [1.602, 2.176, 18.686], [0.785, 1.001, 18.669], [0.745, 6.816, 18.691], [5.942, 2.914, 18.681], [3.345, 10.645, 18.648], [5.876, 8.756, 18.65], [3.352, 4.852, 18.711], [6.322, 0.643, 19.401], [6.307, 6.42, 19.455], [3.769, 2.559, 19.442], [1.159, 10.288, 19.393], [3.722, 8.363, 19.421], [1.189, 4.482, 19.471], [6.312, 9.314, 20.868], [6.314, 3.531, 20.945], [3.735, 11.248, 20.874], [1.182, 7.377, 20.906], [3.758, 5.444, 20.946], [1.159, 1.619, 20.913], [4.164, 8.918, 21.633], [4.146, 3.168, 21.698], [1.574, 10.872, 21.624], [6.737, 6.986, 21.675], [1.586, 5.074, 21.707], [6.705, 1.252, 21.658], [5.898, 11.633, 21.635], [5.934, 5.801, 21.7], [3.334, 1.995, 21.675], [0.758, 9.692, 21.627], [3.353, 7.736, 21.655], [0.775, 3.899, 21.717], [5.049, 10.262, 23.164], [5.067, 4.467, 23.366], [2.432, 0.67, 23.197], [7.613, 8.347, 23.208], [2.501, 6.402, 23.27], [7.56, 2.609, 23.324], [2.462, 9.309, 23.207], [2.47, 3.55, 23.358], [7.583, 11.26, 23.231], [5.056, 7.353, 23.275], [7.612, 5.442, 23.357], [5.032, 1.629, 23.291]]}, "structure_relaxed_in_r2scan": {"lattice_angstrom": [[7.707, 0.0, 0.0], [0.0, 11.561, 0.0], [3.157, 2.812, 38.821]], "species": ["C", "C", "C", "C", "C", "C", "C", "C", "C", "C", "C", "C", "Sc", "Sc", "Sc", "Sc", "Sc", "Sc", "Sc", "Sc", "Sc", "Sc", "Sc", "Sc", "P", "P", "P", "P", "P", "P", "Sc", "Ga", "Sc", "Ga", "Ga", "Ga", "Ga", "Ga", "P", "P", "P", "P", "P", "P", "Ga", "Ga", "Ga", "Ga", "Ga", "Ga", "P", "P", "P", "P", "P", "P", "Ga", "Ga", "Ga", "Ga", "Ga", "Ga", "P", "P", "P", "P", "P", "P", "Ga", "Ga", "Ga", "Ga", "Ga", "Ga", "P", "P", "P", "P", "P", "P", "Ga", "Ga", "Ga", "Ga", "Ga", "Ga", "P", "P", "P", "P", "P", "P", "Ga", "Ga", "Ga", "Ga", "Ga", "Ga", "P", "P", "P", "P", "P", "P", "Ga", "Ga", "Ga", "Ga", "Ga", "Ga", "P", "P", "P", "P", "P", "P", "Ga", "Ga", "Ga", "Ga", "Ga", "Sc", "Sc", "Ga", "Sc", "P", "P", "P", "P", "P", "P", "Sc", "Sc", "Sc", "Sc", "Sc", "Sc", "Sc", "Sc", "Sc", "Sc", "Sc", "C", "C", "C", "C", "C", "C", "C", "C", "C", "C", "C", "C", "Ru", "Ru", "Ru", "Ru", "Ru", "Ru", "Sc", "Sc", "Sc", "Sc", "Sc", "Sc", "C", "C", "C", "C", "C", "C", "C", "C", "C", "C", "C", "C", "Sc", "Sc", "Sc", "Sc", "Sc", "Sc", "Sc", "Sc", "Sc", "Sc", "Sc", "Sc", "C", "C", "C", "C", "C", "C", "C", "C", "C", "C", "C", "C", "Ru", "Ru", "Ru", "Ru", "Ru", "Ru", "Sc", "Sc", "Sc", "Sc", "Sc", "Sc"], "cartesian_positions_angstrom": [[1.006, 6.086, -14.096], [0.222, 4.901, -14.023], [6.095, 8.006, -14.066], [5.322, 6.818, -14.063], [2.726, 8.742, -14.04], [6.134, 2.227, -13.904], [3.583, 4.169, -13.97], [0.157, 10.646, -14.004], [0.99, 0.23, -13.909], [5.306, 1.05, -13.869], [3.513, 9.912, -13.955], [2.779, 3.004, -13.872], [0.546, 8.351, -13.585], [3.164, 6.467, -13.545], [5.771, 4.56, -13.492], [5.669, 10.272, -13.476], [0.628, 2.62, -13.325], [3.115, 0.675, -13.124], [0.699, 5.709, -11.862], [5.926, 1.683, -11.688], [5.683, 7.415, -11.83], [2.97, 9.062, -11.761], [3.281, 3.884, -11.698], [0.457, 10.884, -11.744], [0.405, 8.172, -11.114], [6.04, 4.786, -10.994], [5.364, 10.103, -10.953], [3.246, 6.508, -11.008], [0.813, 1.696, -10.885], [3.818, 1.782, -10.253], [7.766, 3.665, -9.483], [1.451, 9.472, -9.184], [3.776, 11.043, -9.229], [1.604, 5.91, -9.115], [6.644, 9.717, -8.926], [5.788, 1.925, -8.852], [6.49, 5.88, -8.772], [2.042, 1.844, -8.752], [5.816, 7.813, -7.634], [1.931, 3.892, -7.536], [1.874, 7.705, -7.586], [5.787, 3.891, -7.465], [5.779, 11.56, -7.483], [1.935, 11.48, -7.438], [3.858, 0.004, -6.068], [3.853, 3.862, -6.132], [3.838, 7.717, -6.245], [-0.006, 0.001, -6.093], [0.008, 3.841, -6.107], [-0.005, 7.698, -6.171], [3.854, 1.927, -4.769], [3.854, 5.781, -4.769], [3.854, 9.634, -4.769], [0.0, 1.927, -4.769], [0.0, 5.781, -4.769], [0.0, 9.634, -4.769], [5.781, 9.634, -3.406], [5.781, 1.927, -3.406], [5.781, 5.781, -3.406], [1.927, 9.634, -3.406], [1.927, 1.927, -3.406], [1.927, 5.781, -3.406], [5.781, 0.0, -2.044], [5.781, 3.854, -2.044], [5.781, 7.708, -2.044], [1.927, 0.0, -2.044], [1.927, 3.854, -2.044], [1.927, 7.708, -2.044], [0.0, 7.708, -0.681], [0.0, 0.0, -0.681], [0.0, 3.854, -0.681], [3.854, 7.708, -0.681], [3.854, 0.0, -0.681], [3.854, 3.854, -0.681], [0.0, 9.634, 0.681], [0.0, 1.927, 0.681], [0.0, 5.781, 0.681], [3.854, 9.634, 0.681], [3.854, 1.927, 0.681], [3.854, 5.781, 0.681], [1.927, 5.781, 2.044], [1.927, 9.634, 2.044], [1.927, 1.927, 2.044], [5.781, 5.781, 2.044], [5.781, 9.634, 2.044], [5.781, 1.927, 2.044], [1.927, 7.708, 3.406], [1.927, 0.0, 3.406], [1.927, 3.854, 3.406], [5.781, 7.708, 3.406], [5.781, 0.0, 3.406], [5.781, 3.854, 3.406], [3.854, 3.854, 4.769], [3.854, 7.708, 4.769], [3.854, 0.0, 4.769], [7.708, 3.854, 4.769], [7.708, 7.708, 4.769], [7.708, 0.0, 4.769], [3.86, 5.782, 6.114], [3.867, 9.657, 6.138], [3.824, 1.91, 6.14], [7.74, 5.79, 6.113], [7.677, 9.641, 6.169], [7.716, 1.924, 6.157], [5.808, 5.895, 7.425], [5.753, 1.92, 7.467], [1.946, 5.741, 7.487], [1.934, 9.662, 7.472], [1.931, 1.969, 7.567], [5.748, 9.674, 7.578], [5.812, 3.943, 8.716], [2.076, 7.685, 8.82], [5.78, 7.737, 8.904], [1.874, 3.886, 8.97], [5.646, 11.595, 9.034], [1.923, 0.008, 8.949], [3.95, 4.476, 10.093], [7.766, 7.331, 10.104], [4.044, 6.938, 10.338], [-0.034, 11.34, 10.356], [7.515, 4.917, 10.672], [6.017, 2.226, 10.535], [2.356, 9.503, 10.652], [3.742, 0.316, 10.668], [1.957, 2.728, 11.315], [0.091, 9.34, 11.687], [4.348, 3.109, 12.237], [3.396, 8.043, 12.369], [0.034, 1.241, 12.271], [1.434, 4.825, 12.525], [6.199, 6.316, 12.554], [3.817, 5.513, 13.253], [6.667, 3.712, 13.187], [5.828, 8.885, 13.164], [0.97, 7.222, 13.219], [2.438, 0.551, 13.653], [6.362, 0.618, 14.694], [1.052, 10.098, 14.802], [3.828, 2.632, 14.84], [3.625, 8.278, 14.948], [1.25, 4.4, 14.984], [6.28, 6.331, 15.036], [6.63, 9.795, 15.326], [3.252, 10.68, 15.297], [4.095, 0.275, 15.297], [5.999, 2.858, 15.408], [5.783, 8.654, 15.44], [1.665, 2.016, 15.365], [1.502, 7.883, 15.439], [6.771, 4.051, 15.477], [3.378, 4.81, 15.498], [0.723, 6.708, 15.497], [0.869, 0.844, 15.398], [4.108, 6.021, 15.517], [7.565, 11.182, 17.0], [7.624, 5.362, 17.127], [5.065, 1.524, 17.01], [2.41, 9.276, 17.047], [4.961, 7.364, 17.115], [2.492, 3.438, 17.093], [4.995, 10.251, 16.983], [5.047, 4.418, 17.099], [2.474, 0.569, 17.041], [7.547, 8.302, 17.056], [2.438, 6.357, 17.111], [7.625, 2.469, 17.039], [6.684, 9.869, 18.618], [6.735, 4.037, 18.676], [4.152, 0.215, 18.613], [1.558, 7.926, 18.656], [4.144, 5.99, 18.681], [1.582, 2.123, 18.643], [0.766, 0.939, 18.63], [0.75, 6.733, 18.668], [5.923, 2.853, 18.656], [3.338, 10.589, 18.622], [5.878, 8.684, 18.642], [3.333, 4.798, 18.687], [6.311, 0.587, 19.37], [6.3, 6.357, 19.408], [3.756, 2.507, 19.391], [1.152, 10.223, 19.364], [3.721, 8.299, 19.39], [1.178, 4.422, 19.416], [6.306, 9.255, 20.855], [6.309, 3.472, 20.904], [3.733, 11.191, 20.849], [1.171, 7.316, 20.88], [3.744, 5.388, 20.908], [1.162, 1.556, 20.877], [4.148, 8.872, 21.586], [4.148, 3.118, 21.645], [1.57, 10.817, 21.568], [6.714, 6.935, 21.627], [1.571, 5.022, 21.653], [6.71, 1.201, 21.607], [5.896, 11.577, 21.583], [5.909, 5.748, 21.651], [3.331, 1.94, 21.619], [0.753, 9.627, 21.573], [3.332, 7.683, 21.607], [0.762, 3.842, 21.658], [5.019, 10.226, 23.116], [5.037, 4.426, 23.299], [2.432, 0.612, 23.146], [7.612, 8.266, 23.158], [2.464, 6.35, 23.22], [7.568, 2.537, 23.255], [2.45, 9.258, 23.148], [2.454, 3.491, 23.274], [7.584, 11.187, 23.16], [5.03, 7.315, 23.207], [7.588, 5.374, 23.285], [5.03, 1.569, 23.216]]}}, {"contact_face": "(001)", "contact_strains_percent": [2.9, -3.0], "area_angstrom2": 89.1, "formula": "C48Ga49P53Ru12Sc49", "electron_barrier_eV": 0.96, "hole_barrier_eV": 1.27, "interface_energy_J_per_m2": -0.01, "rough_electron_barriers_at_the_semiconductors_upper_and_lower_faces_from_the_field_in_its_middle_eV": [1.05, 0.88], "k_mesh": [6, 2, 1], "largest_force_eV_per_angstrom": 0.064, "relaxation_settled": true, "thickest_mixed_layer_angstrom": 1.8, "contact_atoms": 109, "contact_atoms_over_3.6_angstrom_from_the_semiconductors": 80, "structure_from_the_learned_potential": {"lattice_angstrom": [[3.854, 3.854, 0.0], [-11.561, 11.561, 0.0], [2.347, -1.289, 38.32]], "species": ["C", "C", "C", "C", "C", "C", "C", "C", "C", "C", "C", "C", "Sc", "Sc", "Sc", "Sc", "Sc", "Sc", "Sc", "Sc", "Sc", "Sc", "Sc", "Sc", "P", "P", "P", "P", "P", "Ga", "Ga", "Ga", "Ga", "Ga", "Ga", "Ga", "P", "P", "P", "P", "P", "P", "Ga", "Ga", "Ga", "Ga", "Ga", "Ga", "P", "P", "P", "P", "P", "P", "Ga", "Ga", "Ga", "Ga", "Ga", "Ga", "P", "P", "P", "P", "P", "P", "Ga", "Ga", "Ga", "Ga", "Ga", "Ga", "P", "P", "P", "P", "P", "P", "Ga", "Ga", "Ga", "Ga", "Ga", "Ga", "P", "P", "P", "P", "P", "P", "Ga", "Ga", "Ga", "Ga", "Ga", "Ga", "P", "P", "P", "P", "P", "P", "Ga", "Ga", "Ga", "Ga", "Ga", "Ga", "P", "P", "P", "P", "P", "P", "Ga", "Ga", "Ga", "Ga", "Sc", "Ga", "Ga", "P", "P", "P", "P", "P", "P", "Sc", "Sc", "Sc", "Sc", "Sc", "Sc", "Sc", "Sc", "Sc", "Sc", "Sc", "Sc", "C", "C", "C", "C", "C", "C", "C", "C", "C", "C", "C", "C", "Ru", "Ru", "Ru", "Ru", "Ru", "Ru", "Sc", "Sc", "Sc", "Sc", "Sc", "Sc", "C", "C", "C", "C", "C", "C", "C", "C", "C", "C", "C", "C", "Sc", "Sc", "Sc", "Sc", "Sc", "Sc", "Sc", "Sc", "Sc", "Sc", "Sc", "Sc", "C", "C", "C", "C", "C", "C", "C", "C", "C", "C", "C", "C", "Ru", "Ru", "Ru", "Ru", "Ru", "Ru", "Sc", "Sc", "Sc", "Sc", "Sc", "Sc"], "cartesian_positions_angstrom": [[-8.505, 12.063, -13.652], [-2.439, 7.823, -13.655], [-5.289, 11.426, -13.637], [0.06, 2.637, -13.658], [-0.09, 1.231, -13.653], [-2.627, 6.406, -13.656], [-3.094, 3.337, -13.654], [-8.97, 8.991, -13.631], [-8.355, 13.474, -13.645], [0.634, 5.777, -13.652], [-5.874, 6.989, -13.606], [-5.707, 8.403, -13.602], [-1.213, 4.583, -13.14], [-10.387, 10.831, -13.119], [-4.445, 5.207, -13.055], [1.911, 3.863, -13.146], [-3.862, 9.624, -13.036], [-7.143, 10.188, -13.043], [-2.414, 7.116, -11.453], [0.035, 1.961, -11.358], [-8.552, 12.659, -11.405], [-5.312, 12.11, -11.433], [0.866, 6.561, -11.405], [-5.795, 7.699, -11.365], [-0.854, 4.798, -10.654], [-6.885, 14.53, -10.607], [-4.206, 5.394, -10.422], [-3.872, 9.636, -10.414], [-7.394, 10.022, -10.412], [2.181, 3.733, -10.451], [-2.06, 9.553, -8.843], [-2.197, 5.525, -8.885], [-5.674, 9.714, -8.837], [-9.375, 9.887, -8.862], [-1.276, 1.904, -8.791], [1.304, 1.958, -8.761], [-2.004, 7.581, -7.57], [-5.71, 11.682, -7.56], [-5.784, 7.705, -7.546], [1.939, 3.866, -7.464], [-2.002, 3.741, -7.449], [-9.557, 11.672, -7.43], [-7.69, 7.726, -6.127], [-7.638, 11.595, -6.11], [-0.068, 7.673, -6.119], [-3.869, 7.69, -6.129], [0.012, -0.026, -6.115], [-0.007, 3.882, -6.121], [-7.708, 9.634, -4.769], [-7.708, 13.488, -4.769], [-3.854, 5.781, -4.769], [-3.854, 9.634, -4.769], [0.0, 1.927, -4.769], [0.0, 5.781, -4.769], [-5.781, 5.781, -3.406], [-5.781, 9.634, -3.406], [1.927, 5.781, -3.406], [-1.927, 5.781, -3.406], [-9.634, 9.634, -3.406], [1.927, 1.927, -3.406], [-5.781, 7.708, -2.044], [-5.781, 11.561, -2.044], [-1.927, 3.854, -2.044], [-1.927, 7.708, -2.044], [-9.634, 11.561, -2.044], [1.927, 3.854, -2.044], [0.0, 7.708, -0.681], [-3.854, 7.708, -0.681], [0.0, 0.0, -0.681], [0.0, 3.854, -0.681], [-3.854, 11.561, -0.681], [-7.708, 11.561, -0.681], [-3.854, 5.781, 0.681], [-3.854, 9.634, 0.681], [0.0, 1.927, 0.681], [0.0, 5.781, 0.681], [-7.708, 9.634, 0.681], [-7.708, 13.488, 0.681], [1.927, 5.781, 2.044], [-1.927, 5.781, 2.044], [-9.634, 9.634, 2.044], [1.927, 1.927, 2.044], [-5.781, 5.781, 2.044], [-5.781, 9.634, 2.044], [-1.927, 3.854, 3.406], [-1.927, 7.708, 3.406], [-9.634, 11.561, 3.406], [1.927, 3.854, 3.406], [-5.781, 7.708, 3.406], [-5.781, 11.561, 3.406], [0.0, 0.0, 4.769], [0.0, 3.854, 4.769], [-3.854, 11.561, 4.769], [-7.708, 11.561, 4.769], [0.0, 7.708, 4.769], [-3.854, 7.708, 4.769], [-0.039, 1.921, 6.123], [-0.031, 5.779, 6.151], [-7.681, 9.635, 6.162], [-7.72, 13.486, 6.131], [-3.858, 5.782, 6.143], [-3.79, 9.638, 6.123], [-9.671, 13.453, 7.424], [-5.792, 13.378, 7.476], [-1.955, 1.942, 7.48], [-5.68, 9.632, 7.485], [-1.964, 5.841, 7.52], [-5.754, 5.798, 7.556], [-9.702, 11.493, 8.802], [-1.986, 3.87, 8.849], [-5.646, 7.742, 8.886], [-5.73, 11.515, 8.915], [1.845, 3.857, 8.875], [-1.972, 7.719, 8.966], [-7.584, 8.19, 10.164], [-3.866, 3.824, 10.249], [-0.143, 3.994, 10.255], [-7.584, 10.826, 10.342], [-9.639, 13.338, 10.449], [-3.854, 7.827, 10.524], [3.767, 3.717, 10.533], [-0.413, 2.015, 11.704], [-3.628, 5.676, 11.776], [-0.113, 5.767, 11.894], [-6.616, 7.28, 12.186], [-9.274, 11.588, 12.175], [-6.079, 11.453, 12.288], [-1.796, 8.355, 12.778], [-2.103, 3.806, 12.817], [-4.781, 9.214, 12.9], [-7.305, 13.755, 12.906], [-7.956, 9.474, 12.962], [1.258, 3.48, 12.993], [-3.516, 6.323, 14.445], [-0.736, 1.36, 14.482], [-0.238, 5.813, 14.502], [-9.252, 12.105, 14.649], [-6.653, 7.085, 14.663], [-6.054, 11.488, 14.769], [-1.492, 9.015, 15.078], [-1.677, 7.61, 15.062], [-7.257, 14.778, 15.14], [-4.764, 8.254, 15.148], [-2.222, 3.134, 15.085], [-2.061, 4.555, 15.08], [1.018, 2.569, 15.121], [-4.634, 9.658, 15.203], [-7.421, 13.376, 15.209], [-7.893, 10.274, 15.276], [1.219, 3.994, 15.17], [-8.063, 8.876, 15.29], [-7.66, 11.854, 16.901], [-4.399, 11.197, 16.904], [0.71, 0.968, 16.813], [-1.87, 6.087, 16.754], [1.415, 5.466, 16.772], [-5.009, 6.697, 16.81], [-9.58, 9.927, 16.892], [-6.33, 9.267, 16.9], [2.648, 2.895, 16.804], [-3.773, 4.147, 16.744], [-0.548, 3.551, 16.749], [-3.112, 8.626, 16.799], [-7.848, 10.311, 18.465], [-4.604, 9.648, 18.452], [-7.223, 14.84, 18.424], [-2.06, 4.559, 18.372], [1.144, 3.92, 18.39], [-1.394, 9.025, 18.398], [-7.444, 13.422, 18.442], [-8.057, 8.892, 18.468], [0.928, 2.509, 18.396], [-1.608, 7.616, 18.39], [-2.265, 3.152, 18.372], [-4.815, 8.233, 18.434], [-9.249, 12.193, 19.194], [-6.026, 11.526, 19.219], [-0.888, 1.291, 19.157], [-3.434, 6.398, 19.166], [-0.232, 5.778, 19.137], [-6.645, 7.019, 19.202], [-7.95, 9.596, 20.677], [-4.732, 8.947, 20.674], [-7.308, 14.12, 20.649], [-2.157, 3.854, 20.631], [1.05, 3.218, 20.635], [-1.514, 8.322, 20.653], [-5.922, 12.235, 21.434], [-6.554, 7.725, 21.438], [-9.124, 12.902, 21.412], [-0.123, 6.488, 21.399], [-0.768, 2.001, 21.397], [-3.337, 7.104, 21.424], [-9.347, 11.483, 21.418], [-6.131, 10.815, 21.437], [2.87, 4.441, 21.4], [-3.542, 5.695, 21.422], [-0.332, 5.08, 21.398], [-2.904, 10.165, 21.437], [-9.582, 9.931, 22.993], [-6.344, 9.256, 23.019], [2.686, 2.902, 22.975], [-3.739, 4.176, 23.018], [-0.544, 3.565, 22.989], [-3.131, 8.637, 23.033], [-7.641, 11.845, 23.016], [-4.431, 11.182, 23.04], [0.743, 0.986, 23.005], [-1.825, 6.11, 23.047], [1.398, 5.494, 23.018], [-5.053, 6.704, 23.059]]}, "structure_relaxed_in_r2scan": {"lattice_angstrom": [[3.854, 3.854, 0.0], [-11.561, 11.561, 0.0], [2.306, -1.266, 38.253]], "species": ["C", "C", "C", "C", "C", "C", "C", "C", "C", "C", "C", "C", "Sc", "Sc", "Sc", "Sc", "Sc", "Sc", "Sc", "Sc", "Sc", "Sc", "Sc", "Sc", "P", "P", "P", "P", "P", "Ga", "Ga", "Ga", "Ga", "Ga", "Ga", "Ga", "P", "P", "P", "P", "P", "P", "Ga", "Ga", "Ga", "Ga", "Ga", "Ga", "P", "P", "P", "P", "P", "P", "Ga", "Ga", "Ga", "Ga", "Ga", "Ga", "P", "P", "P", "P", "P", "P", "Ga", "Ga", "Ga", "Ga", "Ga", "Ga", "P", "P", "P", "P", "P", "P", "Ga", "Ga", "Ga", "Ga", "Ga", "Ga", "P", "P", "P", "P", "P", "P", "Ga", "Ga", "Ga", "Ga", "Ga", "Ga", "P", "P", "P", "P", "P", "P", "Ga", "Ga", "Ga", "Ga", "Ga", "Ga", "P", "P", "P", "P", "P", "P", "Ga", "Ga", "Ga", "Ga", "Sc", "Ga", "Ga", "P", "P", "P", "P", "P", "P", "Sc", "Sc", "Sc", "Sc", "Sc", "Sc", "Sc", "Sc", "Sc", "Sc", "Sc", "Sc", "C", "C", "C", "C", "C", "C", "C", "C", "C", "C", "C", "C", "Ru", "Ru", "Ru", "Ru", "Ru", "Ru", "Sc", "Sc", "Sc", "Sc", "Sc", "Sc", "C", "C", "C", "C", "C", "C", "C", "C", "C", "C", "C", "C", "Sc", "Sc", "Sc", "Sc", "Sc", "Sc", "Sc", "Sc", "Sc", "Sc", "Sc", "Sc", "C", "C", "C", "C", "C", "C", "C", "C", "C", "C", "C", "C", "Ru", "Ru", "Ru", "Ru", "Ru", "Ru", "Sc", "Sc", "Sc", "Sc", "Sc", "Sc"], "cartesian_positions_angstrom": [[-8.486, 12.066, -13.702], [-2.428, 7.794, -13.67], [-5.272, 11.432, -13.669], [0.082, 2.621, -13.698], [-0.082, 1.222, -13.694], [-2.626, 6.387, -13.685], [-3.079, 3.314, -13.691], [-8.939, 8.99, -13.679], [-8.323, 13.475, -13.697], [0.622, 5.76, -13.694], [-5.878, 6.987, -13.647], [-5.677, 8.385, -13.644], [-1.213, 4.553, -13.165], [-10.353, 10.839, -13.17], [-4.428, 5.178, -13.081], [1.929, 3.845, -13.212], [-3.852, 9.615, -13.072], [-7.137, 10.202, -13.078], [-2.372, 7.109, -11.467], [0.039, 1.955, -11.419], [-8.546, 12.671, -11.488], [-5.335, 12.105, -11.475], [0.879, 6.533, -11.464], [-5.797, 7.695, -11.401], [-0.831, 4.732, -10.684], [-6.9, 14.581, -10.671], [-4.199, 5.421, -10.493], [-3.871, 9.621, -10.483], [-7.403, 9.991, -10.484], [2.114, 3.753, -10.506], [-2.055, 9.563, -8.892], [-2.189, 5.526, -8.922], [-5.681, 9.701, -8.892], [-9.392, 9.888, -8.914], [-1.263, 1.855, -8.773], [1.311, 2.007, -8.742], [-1.985, 7.594, -7.59], [-5.732, 11.67, -7.587], [-5.786, 7.705, -7.559], [1.936, 3.868, -7.406], [-1.986, 3.734, -7.477], [-9.574, 11.675, -7.458], [-7.701, 7.724, -6.149], [-7.652, 11.595, -6.134], [-0.054, 7.67, -6.142], [-3.866, 7.69, -6.15], [0.025, -0.027, -6.11], [-0.022, 3.882, -6.118], [-7.708, 9.634, -4.769], [-7.708, 13.488, -4.769], [-3.854, 5.781, -4.769], [-3.854, 9.634, -4.769], [0.0, 1.927, -4.769], [0.0, 5.781, -4.769], [-5.781, 5.781, -3.406], [-5.781, 9.634, -3.406], [1.927, 5.781, -3.406], [-1.927, 5.781, -3.406], [-9.634, 9.634, -3.406], [1.927, 1.927, -3.406], [-5.781, 7.708, -2.044], [-5.781, 11.561, -2.044], [-1.927, 3.854, -2.044], [-1.927, 7.708, -2.044], [-9.634, 11.561, -2.044], [1.927, 3.854, -2.044], [0.0, 7.708, -0.681], [-3.854, 7.708, -0.681], [0.0, 0.0, -0.681], [0.0, 3.854, -0.681], [-3.854, 11.561, -0.681], [-7.708, 11.561, -0.681], [-3.854, 5.781, 0.681], [-3.854, 9.634, 0.681], [0.0, 1.927, 0.681], [0.0, 5.781, 0.681], [-7.708, 9.634, 0.681], [-7.708, 13.488, 0.681], [1.927, 5.781, 2.044], [-1.927, 5.781, 2.044], [-9.634, 9.634, 2.044], [1.927, 1.927, 2.044], [-5.781, 5.781, 2.044], [-5.781, 9.634, 2.044], [-1.927, 3.854, 3.406], [-1.927, 7.708, 3.406], [-9.634, 11.561, 3.406], [1.927, 3.854, 3.406], [-5.781, 7.708, 3.406], [-5.781, 11.561, 3.406], [0.0, 0.0, 4.769], [0.0, 3.854, 4.769], [-3.854, 11.561, 4.769], [-7.708, 11.561, 4.769], [0.0, 7.708, 4.769], [-3.854, 7.708, 4.769], [-0.025, 1.92, 6.108], [-0.021, 5.785, 6.154], [-7.677, 9.631, 6.158], [-7.705, 13.482, 6.108], [-3.85, 5.779, 6.157], [-3.786, 9.638, 6.117], [-9.649, 13.433, 7.402], [-5.8, 13.38, 7.475], [-1.932, 1.947, 7.481], [-5.676, 9.632, 7.486], [-1.946, 5.831, 7.553], [-5.756, 5.796, 7.57], [-9.666, 11.494, 8.792], [-1.927, 3.854, 8.895], [-5.664, 7.747, 8.883], [-5.74, 11.515, 8.908], [1.852, 3.826, 8.794], [-1.982, 7.728, 8.986], [-7.604, 8.197, 10.179], [-3.854, 3.803, 10.241], [-0.071, 3.984, 10.329], [-7.621, 10.852, 10.311], [-9.815, 13.34, 10.487], [-3.89, 7.788, 10.561], [3.71, 3.62, 10.426], [-0.525, 1.787, 11.874], [-3.615, 5.659, 11.774], [-0.188, 5.838, 11.977], [-6.546, 7.307, 12.159], [-9.188, 11.612, 12.157], [-6.054, 11.514, 12.268], [-1.768, 8.319, 12.775], [-2.142, 3.791, 12.833], [-4.794, 9.28, 12.886], [-7.35, 13.872, 12.897], [-7.964, 9.503, 12.983], [1.105, 3.524, 12.96], [-3.545, 6.37, 14.444], [-0.798, 1.343, 14.508], [-0.283, 5.817, 14.531], [-9.27, 12.169, 14.622], [-6.682, 7.102, 14.634], [-6.08, 11.54, 14.737], [-1.499, 9.032, 15.076], [-1.705, 7.634, 15.072], [-7.246, 14.806, 15.139], [-4.822, 8.309, 15.131], [-2.285, 3.166, 15.12], [-2.106, 4.567, 15.104], [0.956, 2.59, 15.118], [-4.656, 9.706, 15.202], [-7.446, 13.408, 15.199], [-7.889, 10.306, 15.249], [1.162, 4.005, 15.17], [-8.095, 8.913, 15.259], [-7.713, 11.89, 16.844], [-4.411, 11.218, 16.849], [0.688, 0.992, 16.776], [-1.924, 6.115, 16.735], [1.38, 5.491, 16.762], [-5.045, 6.725, 16.763], [-9.597, 9.943, 16.835], [-6.366, 9.302, 16.84], [2.624, 2.923, 16.774], [-3.813, 4.168, 16.736], [-0.576, 3.576, 16.744], [-3.151, 8.661, 16.77], [-7.874, 10.336, 18.41], [-4.647, 9.669, 18.401], [-7.237, 14.864, 18.377], [-2.089, 4.589, 18.346], [1.129, 3.951, 18.354], [-1.435, 9.051, 18.359], [-7.457, 13.442, 18.39], [-8.087, 8.913, 18.411], [0.912, 2.534, 18.357], [-1.656, 7.636, 18.353], [-2.29, 3.176, 18.352], [-4.851, 8.248, 18.381], [-9.268, 12.213, 19.128], [-6.051, 11.544, 19.143], [-0.906, 1.32, 19.107], [-3.472, 6.418, 19.118], [-0.26, 5.806, 19.098], [-6.681, 7.042, 19.137], [-7.979, 9.616, 20.62], [-4.759, 8.964, 20.624], [-7.336, 14.143, 20.6], [-2.183, 3.881, 20.6], [1.025, 3.245, 20.593], [-1.544, 8.345, 20.615], [-5.949, 12.252, 21.36], [-6.584, 7.745, 21.372], [-9.152, 12.924, 21.347], [-0.146, 6.517, 21.354], [-0.793, 2.028, 21.344], [-3.362, 7.128, 21.373], [-9.37, 11.5, 21.349], [-6.156, 10.828, 21.363], [2.847, 4.461, 21.34], [-3.577, 5.712, 21.372], [-0.358, 5.101, 21.349], [-2.941, 10.18, 21.374], [-9.598, 9.946, 22.917], [-6.387, 9.28, 22.943], [2.639, 2.914, 22.911], [-3.769, 4.187, 22.967], [-0.565, 3.569, 22.933], [-3.166, 8.654, 22.974], [-7.664, 11.864, 22.922], [-4.46, 11.199, 22.954], [0.71, 0.996, 22.918], [-1.854, 6.122, 22.968], [1.367, 5.501, 22.944], [-5.088, 6.725, 22.975]]}}, {"contact_face": "(001)", "contact_strains_percent": [6.0, -5.9], "area_angstrom2": 89.1, "formula": "C48Ga48P55Ru12Sc50", "electron_barrier_eV": 0.99, "hole_barrier_eV": 1.24, "interface_energy_J_per_m2": -0.49, "rough_electron_barriers_at_the_semiconductors_upper_and_lower_faces_from_the_field_in_its_middle_eV": [1.24, 0.74], "depth_of_the_deepest_atom_whose_bonding_differs_from_the_bulks_angstrom": 4.0, "k_mesh": [4, 4, 1], "largest_force_eV_per_angstrom": 0.235, "relaxation_settled": false, "thickest_mixed_layer_angstrom": 2.3, "contact_atoms": 110, "contact_atoms_over_3.6_angstrom_from_the_semiconductors": 84, "structure_from_the_learned_potential": {"lattice_angstrom": [[3.854, 7.707, 0.0], [-7.707, 7.707, 0.0], [-1.527, -2.945, 38.745]], "species": ["C", "C", "C", "C", "C", "C", "C", "C", "C", "C", "C", "C", "Sc", "Sc", "Sc", "Sc", "Sc", "Sc", "Sc", "Sc", "Sc", "Sc", "Sc", "Sc", "P", "P", "P", "P", "P", "P", "Ga", "Ga", "Ga", "Ga", "Ga", "Ga", "Sc", "P", "P", "P", "P", "P", "P", "Ga", "Ga", "Ga", "Ga", "Ga", "Ga", "P", "P", "P", "P", "P", "P", "Ga", "Ga", "Ga", "Ga", "Ga", "Ga", "P", "P", "P", "P", "P", "P", "Ga", "Ga", "Ga", "Ga", "Ga", "Ga", "P", "P", "P", "P", "P", "P", "Ga", "Ga", "Ga", "Ga", "Ga", "Ga", "P", "P", "P", "P", "P", "P", "Ga", "Ga", "Ga", "Ga", "Ga", "Ga", "P", "P", "P", "P", "P", "P", "Ga", "Ga", "Ga", "Ga", "Ga", "Ga", "P", "P", "P", "P", "P", "P", "Ga", "Ga", "Ga", "Ga", "Ga", "Ga", "Sc", "P", "P", "P", "P", "P", "P", "P", "Sc", "Sc", "Sc", "Sc", "Sc", "Sc", "Sc", "Sc", "Sc", "Sc", "Sc", "Sc", "C", "C", "C", "C", "C", "C", "C", "C", "C", "C", "C", "C", "Ru", "Ru", "Ru", "Ru", "Ru", "Ru", "Sc", "Sc", "Sc", "Sc", "Sc", "Sc", "C", "C", "C", "C", "C", "C", "C", "C", "C", "C", "C", "C", "Sc", "Sc", "Sc", "Sc", "Sc", "Sc", "Sc", "Sc", "Sc", "Sc", "Sc", "Sc", "C", "C", "C", "C", "C", "C", "C", "C", "C", "C", "C", "C", "Ru", "Ru", "Ru", "Ru", "Ru", "Ru", "Sc", "Sc", "Sc", "Sc", "Sc", "Sc"], "cartesian_positions_angstrom": [[-5.114, 10.922, -13.822], [-2.606, 8.411, -13.821], [-5.833, 9.704, -13.79], [-1.814, 9.576, -13.803], [0.588, 7.124, -13.789], [-0.542, 4.46, -13.792], [-3.863, 13.545, -13.763], [-3.866, 5.786, -13.757], [-4.501, 4.537, -13.745], [-6.993, 7.037, -13.744], [-1.311, 3.268, -13.751], [1.319, 8.342, -13.745], [1.65, 5.2, -13.236], [-1.627, 6.408, -13.28], [-2.854, 11.546, -13.256], [-4.83, 7.767, -13.174], [-0.302, 1.283, -13.136], [0.34, 10.311, -13.101], [-5.406, 10.418, -11.565], [-2.25, 8.924, -11.556], [-0.825, 3.93, -11.558], [0.834, 7.668, -11.565], [-3.503, 14.016, -11.375], [-4.236, 5.248, -11.385], [-2.993, 11.328, -10.78], [-4.608, 8.066, -10.691], [1.529, 5.282, -10.709], [-1.525, 6.322, -10.742], [0.144, 10.111, -10.46], [-0.119, 1.491, -10.474], [-1.916, 1.938, -8.956], [-5.908, 9.28, -8.949], [-1.81, 9.993, -8.96], [-5.788, 5.785, -8.908], [-4.703, 13.374, -8.843], [-3.016, 5.934, -8.878], [-0.013, 5.801, -8.584], [1.84, 7.651, -7.615], [-1.832, 3.928, -7.622], [-5.74, 11.469, -7.646], [-1.969, 7.804, -7.642], [-5.831, 7.631, -7.368], [-1.882, 11.644, -7.379], [-0.083, -0.01, -6.11], [0.057, 3.83, -6.122], [-0.059, 7.731, -6.118], [-3.77, 3.867, -6.121], [-3.841, 7.733, -6.111], [-3.867, 11.536, -6.113], [0.0, 1.927, -4.769], [0.0, 5.781, -4.769], [0.0, 9.634, -4.769], [-3.854, 5.781, -4.769], [-3.854, 9.634, -4.769], [-3.854, 13.488, -4.769], [-5.781, 5.781, -3.406], [-5.781, 9.634, -3.406], [1.927, 5.781, -3.406], [-1.927, 1.927, -3.406], [-1.927, 5.781, -3.406], [-1.927, 9.634, -3.406], [-5.781, 7.708, -2.044], [1.927, 3.854, -2.044], [1.927, 7.708, -2.044], [-1.927, 3.854, -2.044], [-1.927, 7.708, -2.044], [-1.927, 11.561, -2.044], [-3.854, 3.854, -0.681], [-3.854, 7.708, -0.681], [-3.854, 11.561, -0.681], [0.0, 0.0, -0.681], [0.0, 3.854, -0.681], [0.0, 7.708, -0.681], [-3.854, 5.781, 0.681], [-3.854, 9.634, 0.681], [-3.854, 13.488, 0.681], [0.0, 1.927, 0.681], [0.0, 5.781, 0.681], [0.0, 9.634, 0.681], [1.927, 9.634, 2.044], [-1.927, 5.781, 2.044], [-1.927, 9.634, 2.044], [-5.781, 5.781, 2.044], [-5.781, 9.634, 2.044], [1.927, 5.781, 2.044], [-1.927, 3.854, 3.406], [-1.927, 7.708, 3.406], [-1.927, 11.561, 3.406], [-5.781, 7.708, 3.406], [1.927, 3.854, 3.406], [1.927, 7.708, 3.406], [0.0, 0.0, 4.769], [0.0, 3.854, 4.769], [0.0, 7.708, 4.769], [-3.854, 3.854, 4.769], [-3.854, 7.708, 4.769], [-3.854, 11.561, 4.769], [0.005, 1.925, 6.092], [0.058, 5.794, 6.149], [-0.001, 9.631, 6.134], [-3.888, 5.778, 6.171], [-3.864, 9.625, 6.115], [-3.87, 13.488, 6.165], [-1.894, 5.817, 7.411], [1.958, 9.524, 7.43], [-1.946, 9.692, 7.455], [-5.8, 9.643, 7.456], [-1.976, 13.48, 7.574], [1.95, 5.795, 7.603], [-1.923, 3.79, 8.776], [-5.762, 7.752, 8.863], [1.859, 3.809, 8.898], [-2.074, 11.523, 8.937], [-1.799, 7.765, 8.915], [2.026, 7.755, 8.992], [-0.107, 11.018, 10.084], [-3.85, 8.358, 10.079], [-4.008, 10.836, 10.24], [0.002, 3.252, 10.261], [0.133, 0.598, 10.287], [0.196, 8.568, 10.303], [-2.027, 5.656, 10.458], [-4.3, 5.09, 11.846], [-3.343, 7.05, 12.044], [-0.544, 4.685, 12.254], [-6.941, 7.337, 12.382], [-4.992, 11.391, 12.389], [1.346, 8.512, 12.459], [-1.844, 9.888, 12.584], [0.001, 2.088, 13.106], [2.097, 6.126, 13.033], [-2.614, 12.331, 13.163], [-3.191, 3.202, 13.249], [-4.394, 8.966, 13.25], [-1.028, 7.5, 13.236], [-3.765, 6.065, 14.61], [-0.549, 4.784, 14.841], [-6.971, 7.296, 14.898], [-5.083, 11.401, 14.954], [1.391, 8.438, 14.993], [-1.841, 9.926, 15.062], [1.424, 5.667, 15.285], [0.455, 2.792, 15.415], [2.581, 6.462, 15.336], [-1.997, 13.04, 15.435], [-0.281, 1.586, 15.444], [-2.855, 4.104, 15.437], [-1.634, 6.748, 15.452], [-4.655, 8.013, 15.447], [-2.819, 11.915, 15.519], [0.456, 10.509, 15.516], [-0.887, 7.936, 15.537], [-4.15, 9.331, 15.51], [-5.156, 6.647, 17.061], [-3.615, 10.647, 17.152], [1.137, 4.084, 17.108], [2.885, 8.032, 17.13], [-2.339, 5.47, 17.056], [-0.064, 9.188, 17.166], [-3.989, 13.226, 17.194], [-6.036, 9.205, 17.089], [-1.497, 2.915, 17.093], [0.305, 6.592, 17.165], [-0.877, 11.779, 17.147], [-2.792, 8.049, 17.139], [-2.106, 13.112, 18.695], [-4.104, 9.276, 18.725], [0.432, 2.828, 18.677], [2.32, 6.697, 18.701], [-2.806, 4.122, 18.71], [-0.865, 7.956, 18.723], [-4.716, 8.003, 18.707], [-2.793, 11.866, 18.718], [1.7, 5.422, 18.694], [-0.249, 1.588, 18.681], [-1.562, 6.721, 18.703], [0.433, 10.558, 18.735], [-6.947, 7.352, 19.458], [-5.064, 11.206, 19.497], [-0.58, 4.772, 19.463], [1.378, 8.624, 19.506], [-3.763, 6.063, 19.486], [-1.843, 9.912, 19.469], [-2.48, 12.487, 20.936], [-4.398, 8.635, 20.973], [0.091, 2.208, 20.93], [2.011, 6.063, 20.961], [-3.128, 3.492, 20.976], [-1.195, 7.339, 20.947], [-3.436, 14.422, 21.708], [-5.391, 10.587, 21.732], [-0.856, 4.138, 21.711], [1.029, 8.007, 21.746], [-4.103, 5.44, 21.731], [-2.147, 9.276, 21.725], [-4.701, 11.82, 21.736], [-6.658, 7.981, 21.703], [1.72, 9.243, 21.737], [-0.229, 5.407, 21.721], [-1.529, 10.546, 21.72], [-3.416, 6.677, 21.736], [-3.953, 13.076, 23.318], [-6.142, 9.335, 23.295], [-1.366, 2.791, 23.296], [0.284, 6.76, 23.353], [-1.029, 11.904, 23.309], [-2.627, 7.92, 23.324], [1.098, 4.222, 23.322], [2.939, 7.91, 23.318], [-0.211, 9.331, 23.318], [-2.175, 5.347, 23.307], [-3.472, 10.49, 23.328], [-5.343, 6.775, 23.284]]}, "structure_relaxed_in_r2scan": {"lattice_angstrom": [[3.854, 7.707, 0.0], [-7.707, 7.707, 0.0], [-1.432, -3.218, 38.796]], "species": ["C", "C", "C", "C", "C", "C", "C", "C", "C", "C", "C", "C", "Sc", "Sc", "Sc", "Sc", "Sc", "Sc", "Sc", "Sc", "Sc", "Sc", "Sc", "Sc", "P", "P", "P", "P", "P", "P", "Ga", "Ga", "Ga", "Ga", "Ga", "Ga", "Sc", "P", "P", "P", "P", "P", "P", "Ga", "Ga", "Ga", "Ga", "Ga", "Ga", "P", "P", "P", "P", "P", "P", "Ga", "Ga", "Ga", "Ga", "Ga", "Ga", "P", "P", "P", "P", "P", "P", "Ga", "Ga", "Ga", "Ga", "Ga", "Ga", "P", "P", "P", "P", "P", "P", "Ga", "Ga", "Ga", "Ga", "Ga", "Ga", "P", "P", "P", "P", "P", "P", "Ga", "Ga", "Ga", "Ga", "Ga", "Ga", "P", "P", "P", "P", "P", "P", "Ga", "Ga", "Ga", "Ga", "Ga", "Ga", "P", "P", "P", "P", "P", "P", "Ga", "Ga", "Ga", "Ga", "Ga", "Ga", "Sc", "P", "P", "P", "P", "P", "P", "P", "Sc", "Sc", "Sc", "Sc", "Sc", "Sc", "Sc", "Sc", "Sc", "Sc", "Sc", "Sc", "C", "C", "C", "C", "C", "C", "C", "C", "C", "C", "C", "C", "Ru", "Ru", "Ru", "Ru", "Ru", "Ru", "Sc", "Sc", "Sc", "Sc", "Sc", "Sc", "C", "C", "C", "C", "C", "C", "C", "C", "C", "C", "C", "C", "Sc", "Sc", "Sc", "Sc", "Sc", "Sc", "Sc", "Sc", "Sc", "Sc", "Sc", "Sc", "C", "C", "C", "C", "C", "C", "C", "C", "C", "C", "C", "C", "Ru", "Ru", "Ru", "Ru", "Ru", "Ru", "Sc", "Sc", "Sc", "Sc", "Sc", "Sc"], "cartesian_positions_angstrom": [[-5.097, 11.208, -13.868], [-2.531, 8.676, -13.877], [-5.732, 9.966, -13.82], [-1.814, 9.883, -13.886], [0.588, 7.426, -13.81], [-0.514, 4.741, -13.84], [-3.871, 13.856, -13.795], [-3.757, 6.031, -13.845], [-4.376, 4.8, -13.849], [-6.876, 7.241, -13.763], [-1.167, 3.498, -13.809], [1.465, 8.528, -13.77], [1.704, 5.513, -13.251], [-1.568, 6.69, -13.26], [-2.757, 11.903, -13.355], [-4.754, 8.004, -13.199], [-0.242, 1.465, -13.149], [0.436, 10.525, -13.231], [-5.24, 10.724, -11.587], [-2.122, 9.327, -11.606], [-0.857, 4.104, -11.582], [0.944, 7.94, -11.576], [-3.481, 14.274, -11.421], [-4.222, 5.396, -11.365], [-2.865, 11.74, -10.922], [-4.451, 8.324, -10.691], [1.544, 5.47, -10.731], [-1.5, 6.495, -10.724], [0.317, 10.424, -10.654], [-0.078, 1.642, -10.496], [-1.912, 2.054, -9.003], [-5.862, 9.324, -8.996], [-1.912, 9.706, -8.97], [-5.805, 5.746, -8.89], [-4.656, 13.386, -8.856], [-3.024, 5.985, -8.869], [-0.014, 5.905, -8.626], [1.832, 7.716, -7.641], [-1.83, 3.985, -7.617], [-5.708, 11.488, -7.663], [-1.968, 7.708, -7.478], [-5.829, 7.644, -7.4], [-1.901, 11.546, -7.456], [-0.078, 0.001, -6.136], [0.064, 3.835, -6.152], [-0.015, 7.724, -6.098], [-3.809, 3.867, -6.156], [-3.877, 7.722, -6.081], [-3.84, 11.533, -6.133], [0.0, 1.927, -4.769], [0.0, 5.781, -4.769], [0.0, 9.634, -4.769], [-3.854, 5.781, -4.769], [-3.854, 9.634, -4.769], [-3.854, 13.488, -4.769], [-5.781, 5.781, -3.406], [-5.781, 9.634, -3.406], [1.927, 5.781, -3.406], [-1.927, 1.927, -3.406], [-1.927, 5.781, -3.406], [-1.927, 9.634, -3.406], [-5.781, 7.708, -2.044], [1.927, 3.854, -2.044], [1.927, 7.708, -2.044], [-1.927, 3.854, -2.044], [-1.927, 7.708, -2.044], [-1.927, 11.561, -2.044], [-3.854, 3.854, -0.681], [-3.854, 7.708, -0.681], [-3.854, 11.561, -0.681], [0.0, 0.0, -0.681], [0.0, 3.854, -0.681], [0.0, 7.708, -0.681], [-3.854, 5.781, 0.681], [-3.854, 9.634, 0.681], [-3.854, 13.488, 0.681], [0.0, 1.927, 0.681], [0.0, 5.781, 0.681], [0.0, 9.634, 0.681], [1.927, 9.634, 2.044], [-1.927, 5.781, 2.044], [-1.927, 9.634, 2.044], [-5.781, 5.781, 2.044], [-5.781, 9.634, 2.044], [1.927, 5.781, 2.044], [-1.927, 3.854, 3.406], [-1.927, 7.708, 3.406], [-1.927, 11.561, 3.406], [-5.781, 7.708, 3.406], [1.927, 3.854, 3.406], [1.927, 7.708, 3.406], [0.0, 0.0, 4.769], [0.0, 3.854, 4.769], [0.0, 7.708, 4.769], [-3.854, 3.854, 4.769], [-3.854, 7.708, 4.769], [-3.854, 11.561, 4.769], [0.006, 1.929, 6.098], [0.053, 5.788, 6.15], [0.038, 9.641, 6.131], [-3.913, 5.76, 6.139], [-3.856, 9.643, 6.097], [-3.871, 13.48, 6.165], [-1.94, 5.788, 7.373], [1.975, 9.54, 7.5], [-1.923, 9.732, 7.422], [-5.783, 9.643, 7.454], [-1.977, 13.477, 7.59], [1.959, 5.822, 7.634], [-1.88, 3.831, 8.829], [-5.762, 7.751, 8.859], [1.923, 3.811, 8.901], [-2.006, 11.524, 8.953], [-1.892, 7.765, 8.706], [1.986, 7.758, 9.053], [-0.003, 10.953, 10.107], [-3.816, 8.285, 10.03], [-3.932, 10.771, 10.247], [0.057, 3.233, 10.266], [0.13, 0.6, 10.3], [0.122, 8.422, 10.54], [-1.59, 5.911, 10.387], [-4.133, 5.026, 11.882], [-3.202, 6.972, 11.985], [-0.445, 4.626, 12.286], [-6.768, 7.335, 12.35], [-4.883, 11.363, 12.424], [1.617, 8.568, 12.568], [-1.727, 9.876, 12.498], [0.188, 2.102, 13.173], [2.256, 6.123, 13.091], [-2.482, 12.341, 13.143], [-2.988, 3.181, 13.256], [-4.213, 8.963, 13.21], [-0.831, 7.498, 13.152], [-3.604, 6.051, 14.619], [-0.373, 4.813, 14.839], [-6.798, 7.274, 14.863], [-4.864, 11.398, 14.993], [1.535, 8.426, 15.057], [-1.675, 9.911, 14.966], [1.612, 5.656, 15.33], [0.556, 2.822, 15.458], [2.768, 6.448, 15.348], [-1.834, 13.047, 15.424], [-0.033, 1.559, 15.483], [-2.685, 4.069, 15.436], [-1.482, 6.752, 15.429], [-4.5, 8.045, 15.42], [-2.6, 11.895, 15.515], [0.581, 10.5, 15.532], [-0.756, 7.928, 15.525], [-3.938, 9.33, 15.512], [-5.061, 6.673, 17.069], [-3.153, 10.54, 17.155], [1.118, 4.169, 17.079], [3.272, 7.927, 17.101], [-2.129, 5.438, 17.062], [-0.198, 9.282, 17.163], [-3.856, 13.112, 17.218], [-5.797, 9.303, 17.081], [-1.39, 2.811, 17.089], [0.518, 6.69, 17.212], [-0.662, 11.855, 17.128], [-2.68, 7.965, 17.124], [-1.923, 13.113, 18.725], [-3.912, 9.278, 18.718], [0.558, 2.839, 18.662], [2.519, 6.694, 18.694], [-2.644, 4.098, 18.715], [-0.749, 7.957, 18.739], [-4.546, 8.011, 18.716], [-2.584, 11.858, 18.741], [1.854, 5.406, 18.692], [-0.035, 1.56, 18.664], [-1.413, 6.703, 18.722], [0.578, 10.536, 18.718], [-6.781, 7.33, 19.473], [-4.882, 11.202, 19.468], [-0.404, 4.777, 19.465], [1.54, 8.606, 19.466], [-3.594, 6.055, 19.507], [-1.67, 9.908, 19.52], [-2.306, 12.483, 20.98], [-4.242, 8.627, 20.976], [0.245, 2.2, 20.921], [2.191, 6.05, 20.928], [-2.952, 3.482, 20.971], [-1.024, 7.326, 20.975], [-3.279, 14.411, 21.738], [-5.226, 10.552, 21.719], [-0.701, 4.134, 21.724], [1.241, 7.983, 21.724], [-3.922, 5.421, 21.75], [-1.977, 9.271, 21.746], [-4.569, 11.816, 21.712], [-6.51, 7.977, 21.736], [1.879, 9.251, 21.726], [-0.056, 5.398, 21.718], [-1.328, 10.544, 21.751], [-3.272, 6.695, 21.752], [-3.991, 13.134, 23.352], [-6.024, 9.34, 23.313], [-1.225, 2.796, 23.321], [0.655, 6.666, 23.352], [-0.778, 11.859, 23.34], [-2.494, 7.933, 23.325], [1.244, 4.166, 23.273], [3.121, 7.95, 23.331], [-0.007, 9.29, 23.304], [-2.027, 5.357, 23.3], [-3.304, 10.525, 23.271], [-5.184, 6.744, 23.306]]}}], "notes_on_the_results": {"notes": ["in cells 1, 2 and 3 the two interfaces together are rich in the semiconductor's anions, as the search could choose among a face's endings and add atoms; a real contact with fewer to draw on could have another barrier", "the relaxation of cell 3 stopped before it had settled, so those values aren't a fully relaxed interface's", "in all of its cells the two crystals have mixed, so the interface isn't abrupt: the barrier there is that of the mixed layer found, and not of the contact's own crystal and face, and the interface energy includes the heat of that reaction, as far as this thin cell and short search let it go", "the search could add or remove atoms at the chemical potentials given, as if from a reservoir, and the interface energy includes what that gained; had the two crystals been their only source, with pure elements left over, the same cells would give 1.53 J/m², or less if those elements reacted in turn"]}, "run_times": ["structure search with the learned potential PET-MAD, 3 runs (211 to 214 atoms): 879 to 1,614 s each on 16 vCPUs (AMD EPYC, Intel Xeon).", "r²SCAN relaxation in our DFT code, 3 runs (211 to 214 atoms): 679 to 1,508 s each on 16 vCPUs (AMD EPYC, Intel Xeon).", "r²SCAN single point in our DFT code (214 atoms): 1,013 s on 16 vCPUs (AMD EPYC).", "r²SCAN single point in our DFT code, 2 runs (211 to 213 atoms): 150 to 222 s each on 60 vCPUs (AMD EPYC)."]}